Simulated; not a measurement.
{"formula": "Zr11Co4Ga9", "space_group": "Cmmm", "property": "orbital make-up of the electronic states", "method": {"name": "r²SCAN, with Löwdin's projections of the states", "program": "our DFT code", "known_error": "In our tests on 61 crystals, our DFT code and VASP agreed within 0.05 eV on a centre and 1 point on a share nine times in ten, but another choice of orbitals often changes a share by 10 to 60% of itself, and typically moves a centre by 0.1 eV, or by 0.3 for an early metal's d and 0.7 for a metal's p."}, "notes": ["Our DFT code projects the states on free atoms' orbitals, made orthogonal by Löwdin's method, and our own script averages over energy, so counts and shares are approximate.", "A shell's centre is the mean energy of the middle 80% of its filled states, over all its element's atoms, and its marks are the means around their 10% and 90% points. Its count includes its share of the bonds, so a formally empty shell has one too.", "Energies are from the Fermi level, and states are counted down to −12 eV, or −17 for Zr 4d, Ga 4s and Ga 4p. A shell may have gaps between its marks, so its centre is a mean and needn't be a level. Weight in a distant band can pull a mark far out, and the centre too.", "Densities of states are of both spins, and are converged to about 5%, except beside narrow peaks and in dips. Those at the Fermi level are averaged over about 0.1 eV, so beside a steep edge they take in its tail.", "The rest of the states lies in shells that aren't named, such as most elements' outer s, or in no orbital, as between the atoms. Most metals' empty p shells aren't projected on, so their neighbours' counts and shares take in part of that weight.", "The remaining notes are on the crystal's structure and ground state.", "r²SCAN puts the magnetic metals Cr, Fe and Co too low in energy beside many of their compounds, so one that has been made can seem unstable, most of all where that element is among its competing phases."], "values": {"filled_shells": {"Zr 4d": {"electrons_per_atom": 3.1, "centre_eV": -2.25, "lower_mark_eV": -5.3, "upper_mark_eV": -0.5}, "Co 3d": {"electrons_per_atom": 7.9, "centre_eV": -2.07, "lower_mark_eV": -3.2, "upper_mark_eV": -0.9}, "Ga 4s": {"electrons_per_atom": 1.1, "centre_eV": -7.0, "lower_mark_eV": -8.8, "upper_mark_eV": -3.8}, "Ga 4p": {"electrons_per_atom": 2.3, "centre_eV": -2.88, "lower_mark_eV": -6.1, "upper_mark_eV": -0.9}}, "states_at_the_fermi_level_per_eV_per_atom": 0.42, "mean_states_per_eV_per_atom_in_ranges_from_the_fermi_level": {"−1.5 to 0 eV": 0.67, "−0.3 to 0 eV": 0.5, "0 to 0.3 eV": 0.46, "0 to 1.5 eV": 0.71}, "shares_at_the_fermi_level_percent": {"Zr 4d": 57, "Co 3d": 20, "Ga 4p": 12, "Ga 4s": 1, "the rest": 8}, "states_at_the_fermi_level_per_eV_per_atom_of_its_element": {"Zr 4d": 0.53, "Co 3d": 0.52, "Ga 4s": 0.016, "Ga 4p": 0.14}}, "structure": {"cell": {"a": 13.017, "b": 19.721, "c": 3.276}, "sites": [["Zr", "2a", 0, 0, 0], ["Zr", "4g", 0.3133, 0, 0], ["Zr", "4i", 0, 0.1598, 0], ["Zr", "4i", 0, 0.3767, 0], ["Zr", "8p", 0.238, 0.1717, 0], ["Co", "8q", 0.1567, 0.397, 0.5], ["Ga", "2c", 0.5, 0, 0.5], ["Ga", "8q", 0.1034, 0.2665, 0.5], ["Ga", "8q", 0.1476, 0.0704, 0.5]], "relaxed_in": "r²SCAN", "starting_structure": "a calculated one from the Alexandria database"}, "ground_state": {"method": "r²SCAN", "program": "our DFT code", "energy_above_hull_meV_per_atom": 71, "magnetic_order": "none"}, "notes_on_the_results": {"notes": ["Within 1.5 eV of the Fermi level the density of states, per eV and atom and averaged over about 0.1 eV, is highest (1.09) at the lower end of that range. Within 1.5 eV of the Fermi level it is lowest (0.42) at the Fermi level."]}, "run_times": {"this_property": ["Our DFT code, r²SCAN single point with density of states (24 atoms, 176 k-points, 720-point k-mesh for the density of states): 78 s on 16 vCPUs (AMD EPYC)."]}}